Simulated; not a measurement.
{"material": "Ta₂AlC on 4H-SiC(000-1)", "family": "contacts to silicon carbide", "design": {"semiconductor": "4H-SiC", "face": "(000-1)", "contact": "Ta2AlC"}, "name": "Ta₂AlC on 4H-SiC(000-1)", "semiconductor": "4H-SiC", "semiconductor_face": "(000-1)", "contact": "Ta2AlC", "contact_structure": "MAX phase", "contact_space_group": "P6_3/mmc", "spin": "none, so any magnetic order is left out", "terminating_element": null, "segregated_element": null, "method": "Periodic cells of alternating semiconductor and contact, each with two interfaces and its own orientation of the contact, which takes the strain. The learned potential PET-MAD chose each cell's endings and arrangement. Our DFT code then relaxed all but the semiconductor's middle in r²SCAN (PAW, 480 eV). A barrier joins r²SCAN's Fermi level to the bulk's HSE06 band edges through the electrostatic potential in that middle, with spin–orbit coupling in the valence edge. It is the named face's, and the interface energy is the mean of that face's and the opposite one's. The interface energy is against the bulk semiconductor and the strained contact, whose strain energy is the learned potential's, at the chemical potentials given, which are in the middle of any range that is left free, and against the pure element for any added atoms. That with no reservoir has each cell at the potentials that favour it least, of those that the two crystals allow. A relaxation has settled once its forces are under 0.12 eV/Å and the next step promises under 0.03 eV, or once they are under 0.35 eV/Å and two steps have gained under 0.03 eV.", "check_against_measurements": {"summary": "This method failed its comparison with measurements on such contacts. Against 8 published barriers of cleanly laid or reacted contacts on bare 6H-SiC, it was 0.39 eV off (root mean square), and 0.18 eV too high on average. Seven more, on oxygen-covered 3C-SiC, were 0.71 eV too low. Over all 15, the difference between two contacts was 0.51 eV off, which is worse than the 0.41 eV of predicting none, and had the right sign in only 12 of 23 pairs that differ by 0.2 eV or more. Most compounds, and interface energies, are unchecked. The calculated gaps are 0.11 to 0.14 eV under the measured ones in Hara's thesis (Kyoto University). So these values are this method's, and aren't known to be a real contact's.", "properties": {}}, "notes": ["with one cell, the barrier is that of the arrangement found, and another search could give a different one", "on this polar face the barrier is rough, as the potential's slope in the semiconductor's middle is followed in a straight line to the face", "every interface is clean and at 0 K; the search lets the outer 3 to 4 Å of each crystal mix, which for a reactive metal can take up most or all of the contact, as that may be only 11 Å thick", "the search is short and can miss the lowest arrangement, and the barriers have no image lowering or band bending", "the k-mesh is shifted to leave out the zone's centre, so states at a band's very edge aren't sampled; a negative barrier means that the Fermi level lies in the band, and its size is rough", "VASP supplied the band edges' small steps from the k-mesh to the true extrema, and the spin–orbit shift", "the search could add or remove outer atoms, so the element that meets the contact needn't be the one that usually ends this face"], "electron_barrier_eV": 0.16, "hole_barrier_eV": 2.98, "hse06_band_gap_eV": 3.14, "interface_energy_J_per_m2": 0.61, "interface_energy_with_no_reservoir_J_per_m2": 2.0, "values_are": "means over the cells", "cells_without_a_result": 0, "barrier_standard_error_eV": 0.27, "barrier_standard_error_is": "from the 0.27 eV by which such a contact's cells usually scatter", "chemical_potentials_against_the_elements_eV": {"Si": -0.36, "C": -0.36, "Ta": -0.53, "Al": -1.07}, "cells": [{"contact_face": "(0001)", "contact_strains_percent": [-0.0, -0.0], "area_angstrom2": 24.6, "formula": "C33Al6Si27Ta18", "electron_barrier_eV": 0.16, "hole_barrier_eV": 2.98, "interface_energy_J_per_m2": 0.61, "rough_electron_barrier_at_the_opposite_face_eV": 0.33, "k_mesh": [6, 6, 1], "largest_force_eV_per_angstrom": 0.065, "relaxation_settled": true, "thickest_mixed_layer_angstrom": 0.0, "contact_atoms": 33, "contact_atoms_over_3.6_angstrom_from_the_semiconductors": 27, "structure_from_the_learned_potential": {"lattice_angstrom": [[4.614, 2.664, 0.0], [-4.614, 2.664, 0.0], [-1.541, -0.901, 40.603]], "species": ["Ta", "Ta", "Ta", "C", "C", "C", "Ta", "Ta", "Ta", "Si", "Si", "Si", "C", "C", "C", "Si", "Si", "Si", "C", "C", "C", "Si", "Si", "Si", "C", "C", "C", "Si", "Si", "Si", "C", "C", "C", "Si", "Si", "Si", "C", "C", "C", "Si", "Si", "Si", "C", "C", "C", "Si", "Si", "Si", "C", "C", "C", "Si", "Si", "Si", "C", "C", "C", "Si", "Si", "Si", "Ta", "Ta", "Ta", "C", "C", "C", "Ta", "Ta", "Ta", "Al", "Al", "Al", "Ta", "Ta", "Ta", "C", "C", "C", "Ta", "Ta", "Ta", "Al", "Al", "Al"], "cartesian_positions_angstrom": [[-1.537, 2.671, -14.933], [-4.613, 2.671, -14.933], [1.539, 2.671, -14.933], [0.004, 1.78, -13.684], [-3.072, 1.78, -13.684], [-1.534, 4.444, -13.684], [-1.535, 0.893, -12.414], [0.002, 3.556, -12.414], [-3.073, 3.556, -12.414], [1.54, 2.665, -10.361], [-1.536, 2.666, -10.36], [-4.612, 2.665, -10.36], [3.076, 3.554, -9.766], [-3.076, 3.552, -9.765], [0.002, 3.553, -9.766], [-1.536, 0.891, -7.859], [-3.074, 3.554, -7.859], [0.002, 3.555, -7.86], [-1.536, 4.442, -7.264], [0.002, 1.779, -7.263], [-3.074, 1.778, -7.262], [0.001, 1.778, -5.347], [1.539, 4.443, -5.347], [-1.537, 4.443, -5.348], [1.54, 0.89, -4.731], [-1.537, 0.891, -4.731], [0.0, 3.554, -4.732], [1.538, 0.888, -2.832], [-1.538, 0.888, -2.832], [0.0, 3.552, -2.832], [-1.538, 2.664, -2.209], [0.0, 0.0, -2.209], [1.538, 2.664, -2.209], [-1.538, 2.664, -0.315], [0.0, 0.0, -0.315], [1.538, 2.664, -0.315], [1.538, 0.888, 0.315], [-1.538, 0.888, 0.315], [0.0, 3.552, 0.315], [1.538, 0.888, 2.203], [-1.538, 0.888, 2.203], [0.0, 3.552, 2.203], [0.0, 1.776, 2.826], [1.538, 4.44, 2.826], [-1.538, 4.44, 2.826], [0.0, 1.776, 4.714], [1.538, 4.44, 4.714], [-1.537, 4.44, 4.714], [1.538, 0.888, 5.358], [-1.538, 0.888, 5.358], [0.0, 3.552, 5.358], [1.537, 0.885, 7.234], [-1.538, 0.885, 7.234], [-0.001, 3.549, 7.234], [-1.539, 2.661, 7.866], [-0.0, -0.003, 7.866], [1.538, 2.661, 7.866], [-1.538, 2.664, 9.731], [0.002, 0.001, 9.731], [1.54, 2.662, 9.731], [3.079, 1.778, 11.672], [-3.073, 1.778, 11.672], [0.003, 1.778, 11.672], [1.541, 0.888, 12.937], [-1.535, 0.888, 12.937], [0.003, 3.552, 12.937], [0.002, 0.0, 14.198], [1.54, 2.664, 14.198], [-1.536, 2.664, 14.198], [3.072, 1.772, 16.449], [-0.003, 1.772, 16.449], [-3.079, 1.772, 16.449], [1.538, 2.659, 18.689], [-1.538, 2.659, 18.689], [0.0, -0.004, 18.689], [-1.536, 0.882, 19.942], [0.001, 3.545, 19.942], [-3.074, 3.545, 19.942], [-1.537, 4.434, 21.199], [0.001, 1.77, 21.199], [-3.074, 1.77, 21.199], [1.533, 2.656, 23.438], [-1.543, 2.656, 23.438], [-0.005, -0.008, 23.438]]}, "structure_relaxed_in_r2scan": {"lattice_angstrom": [[4.614, 2.664, 0.0], [-4.614, 2.664, 0.0], [-1.539, -0.889, 40.572]], "species": ["Ta", "Ta", "Ta", "C", "C", "C", "Ta", "Ta", "Ta", "Si", "Si", "Si", "C", "C", "C", "Si", "Si", "Si", "C", "C", "C", "Si", "Si", "Si", "C", "C", "C", "Si", "Si", "Si", "C", "C", "C", "Si", "Si", "Si", "C", "C", "C", "Si", "Si", "Si", "C", "C", "C", "Si", "Si", "Si", "C", "C", "C", "Si", "Si", "Si", "C", "C", "C", "Si", "Si", "Si", "Ta", "Ta", "Ta", "C", "C", "C", "Ta", "Ta", "Ta", "Al", "Al", "Al", "Ta", "Ta", "Ta", "C", "C", "C", "Ta", "Ta", "Ta", "Al", "Al", "Al"], "cartesian_positions_angstrom": [[-1.537, 2.66, -14.991], [-4.613, 2.66, -14.991], [1.539, 2.66, -14.991], [0.001, 1.775, -13.749], [-3.075, 1.775, -13.749], [-1.537, 4.439, -13.749], [-1.537, 0.89, -12.49], [0.0, 3.553, -12.489], [-3.075, 3.553, -12.49], [1.538, 2.666, -10.398], [-1.538, 2.666, -10.398], [-4.613, 2.666, -10.398], [3.076, 3.553, -9.748], [-3.075, 3.554, -9.748], [0.0, 3.553, -9.748], [-1.537, 0.89, -7.868], [-3.075, 3.553, -7.868], [0.0, 3.553, -7.868], [-1.538, 4.441, -7.247], [0.001, 1.777, -7.246], [-3.075, 1.777, -7.246], [0.0, 1.777, -5.351], [1.538, 4.44, -5.351], [-1.538, 4.44, -5.351], [1.538, 0.888, -4.72], [-1.537, 0.888, -4.72], [0.0, 3.552, -4.72], [1.538, 0.888, -2.832], [-1.538, 0.888, -2.832], [0.0, 3.552, -2.832], [-1.538, 2.664, -2.209], [0.0, 0.0, -2.209], [1.538, 2.664, -2.209], [-1.538, 2.664, -0.315], [0.0, 0.0, -0.315], [1.538, 2.664, -0.315], [1.538, 0.888, 0.315], [-1.538, 0.888, 0.315], [0.0, 3.552, 0.315], [1.538, 0.888, 2.203], [-1.538, 0.888, 2.203], [0.0, 3.552, 2.203], [0.0, 1.776, 2.826], [1.538, 4.44, 2.826], [-1.538, 4.44, 2.826], [0.0, 1.774, 4.722], [1.538, 4.438, 4.722], [-1.538, 4.438, 4.722], [1.538, 0.886, 5.357], [-1.538, 0.886, 5.357], [-0.0, 3.55, 5.357], [1.538, 0.885, 7.245], [-1.538, 0.886, 7.245], [0.0, 3.549, 7.246], [-1.538, 2.662, 7.866], [0.0, -0.002, 7.866], [1.538, 2.661, 7.866], [-1.542, 2.658, 9.747], [0.002, -0.003, 9.747], [1.539, 2.654, 9.747], [3.077, 1.783, 11.644], [-3.076, 1.782, 11.644], [-0.001, 1.783, 11.644], [1.538, 0.889, 12.913], [-1.538, 0.889, 12.914], [-0.0, 3.552, 12.914], [0.0, -0.001, 14.159], [1.538, 2.662, 14.159], [-1.538, 2.663, 14.159], [3.075, 1.773, 16.392], [-0.001, 1.773, 16.392], [-3.076, 1.773, 16.392], [1.537, 2.667, 18.612], [-1.538, 2.667, 18.612], [-0.0, 0.003, 18.612], [-1.538, 0.884, 19.87], [-0.001, 3.548, 19.87], [-3.076, 3.548, 19.87], [-1.538, 4.428, 21.127], [-0.001, 1.764, 21.127], [-3.076, 1.764, 21.127], [1.537, 2.661, 23.352], [-1.538, 2.661, 23.352], [-0.001, -0.003, 23.352]]}}], "notes_on_the_results": {"notes": ["the search could add or remove atoms at the chemical potentials given, as if from a reservoir, and the interface energy includes what that gained; had the two crystals been their only source, with pure elements left over, the same cells would give 2.00 J/m², or less if those elements reacted in turn"]}, "run_times": ["structure search with the learned potential PET-MAD, 2 runs (84 to 195 atoms): 613 to 771 s each on 16 vCPUs (AMD EPYC, Intel Xeon).", "r²SCAN relaxation in our DFT code (84 atoms): 96 s on 16 vCPUs (Intel Xeon).", "r²SCAN single point in our DFT code (84 atoms): 219 s on 16 vCPUs (Intel Xeon)."]}